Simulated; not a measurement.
{"property": "hyperfine couplings of a paramagnetic defect, as ESR and ENDOR would see them", "host": "wurtzite AlN", "formula": "AlN", "defect": "Si on a site of Al next to Zn on a site of Al", "symbol": "Si_Al–Zn_Al", "charge": 1, "spin_S": "1/2", "method": "Every coupling is calculated by DFT, and not measured, in the plane-wave PAW program VASP 6.6.1 (a patched build), with the tensors as in Szász, Hornos, Marsman and Gali (Phys. Rev. B 88, 075202). Each is under its method's name: the screened hybrid HSE06; DD-PBE0, an unscreened hybrid with a share of 1/ε∞ = 0.236 of exact exchange (with ε∞ from r²SCAN in our DFT code); the meta-GGA r²SCAN; or the GGA PBEsol. With less exact exchange a trapped carrier tends to spread further. The cell has 160 sites, on r²SCAN's lattice from our DFT code, with the Γ point alone, a cutoff of 400 eV and the PAW files Al_GW, N, Si_GW and Zn_GW. The starting structure and the spin came from an earlier search over sites, shapes and spins, in r²SCAN and HSE06 in our DFT code. HSE06 relaxed it at that spin, aiming at forces under 0.05 eV/Å. Each method was then made self-consistent at that one structure and spin, from HSE06's orbitals. To show the one k-point's error, which is probably smaller in the hybrids, PBEsol was also run on a 2×2×2 Monkhorst–Pack mesh. The contact term includes VASP's perturbative term for the core's polarisation at N, which VASP finds with a GGA's potential in every method. It leaves out the frozen core's polarisation at Al, Si and Zn. The calculation is scalar-relativistic, with no spin–orbit coupling, and so has no g shift and no orbital term. It has no vibrations either. Nuclear spins, moments and abundances are from EasySpin's table, after Stone (IAEA INDC(NDS)-0658 and 0650). For Zn the quadrupole moment is from Stone's later table (INDC(NDS)-0833).", "lab_check": "For nuclei other than transition-metal guests' own, the method passed its check against 73 measured couplings of 45 centres: HSE06's median error in a coupling's size was 7%, with 65 within 30%. DD-PBE0's was 7%, r²SCAN's 10% and PBEsol's 19%. HSE06's median error in 16 measured quadrupole couplings' sizes was 8%, and 58 of 71 centres had the point group of their source's model. Signs weren't checked, and many of the measured values were read from abstracts or from others' tables. Another 8 measured centres have no finished calculation.", "known_error": "In tests in HSE06 on a few centres, the largest coupling of the atom with the most spin changed by up to 7% in a cell twice as large (5 centres, in SiC, AlN, Si₃N₄ and HfO₂), by up to 3% with a higher cutoff and finer grids (9 centres), and by under 1% when relaxed further (10). In the first two of those tests, weaker couplings changed by up to 11% and 6%. All of those were at the Γ point. For five more centres in smaller cells of InGaZnO₄, In₂O₃ and ZnO, three of them at a mean-value point, the higher cutoff and finer grids changed none by over 4%. In narrower gaps the spin reaches further, and the errors are larger: for Se⁺ in Si, in PBEsol, 512 sites on a mesh changed the nearest Si's coupling by about 20%, and a weaker one by over a factor of two. Each PAW file was tested on a few small radicals or free ions, against all-electron X2C in PySCF in the same functional, with the coupling's operator by our own code. Each isotope below has VASP's error in a for the worst test with s-like spin, and for the worst with pure p or d spin, whose a comes from polarisation alone, where there was such a test. Those errors are percentages of the all-electron HSE06 value, and a positive one lies on the side away from zero. With p or d spin, much of r²SCAN's and PBEsol's difference from HSE06 in a is this error in the core's treatment, so b and the atoms' spins compare the functionals more fairly. The field gradients weren't tested in that way. Quadrupole couplings of B, Zn, Ga, Ge and In may be somewhat off. Searching 61 defects again, with three times the random moves, found a lower state at 7 of their 183 stable charges (4%).", "definitions": "Couplings are for H = S·A·I, with the state's whole spin S, and include the sign of the isotope's magnetic moment. The isotropic part a is the contact term. The axial part b is half of the dipolar principal value of largest size, so an axial tensor has a + 2b along its axis and a − b across it. At g = 2, 28.0 MHz splits a line by 1 mT. Vzz is the electric field gradient's principal value of largest size, and η is |Vxx − Vyy|/|Vzz|. In the methods other than HSE06, b and Vzz are from the principal values whose axes lie nearest to HSE06's. An atom's spin is the net spin, in electrons, of all the space that is nearer to it than to any other atom, so a vacancy's is shared among its neighbours. The parts by angular momentum are those within its PAW sphere, which misses much of a diffuse orbital and can take in some of a neighbour's. Places are in Å from the defect's middle. They and the axes are in the Cartesian frame of the primitive cell below. A small v is a vacancy.", "notes": ["The a of Zn is rough here, as it leaves out the core's polarisation. VASP's term for that is 17% of it in PBEsol.", "The quadrupole coupling of Al may be somewhat too small, through its PAW file."], "structure_in_HSE06": {"in_words": "One Si lies on a 4-fold site of Al, with 4 N at 1.74 to 1.79 Å. One Zn lies on a 4-fold site of Al, with 4 N at 1.95 to 2.22 Å. Those two atoms are 3.13 Å apart.", "atoms_as_element_x_y_z_spin": ["Si 0.78 1.36 0.07 0.00", "Zn -0.78 -1.36 -0.07 0.05", "N -0.69 0.61 -0.51 0.03", "N 0.79 3.04 -0.49 0.00", "N 2.23 0.50 -0.49 0.00", "N 0.78 1.34 1.86 0.00", "N 0.87 -2.31 -0.53 0.06", "N -2.42 -2.30 -0.53 0.07", "N -0.78 -1.36 2.15 0.62"]}, "spin_on_all_atoms_by_element": {"HSE06": {"Al": 0.0, "N": 0.95, "Si": 0.0, "Zn": 0.05}, "DD-PBE0": {"Al": 0.0, "N": 0.95, "Si": 0.0, "Zn": 0.05}, "r²SCAN": {"Al": 0.0, "N": 0.94, "Si": 0.0, "Zn": 0.06}, "PBEsol": {"Al": 0.02, "N": 0.92, "Si": 0.0, "Zn": 0.06}, "PBEsol on the mesh": {"Al": 0.02, "N": 0.91, "Si": 0.0, "Zn": 0.06}}, "isotopes": {"⁶⁷Zn": {"I": "5/2", "γ/2π_MHz/T": 2.669, "Q_barn": 0.122, "natural_abundance_percent": 4.1, "tests_on_radicals": {"with s-like spin": {"all_electron_a_in_HSE06_MHz": 577, "VASP's_error_percent": {"HSE06": -2, "r²SCAN": -1, "PBEsol": 0}}, "VASP's_error_in_b_in_HSE06_percent": 3}}, "²⁹Si": {"I": "1/2", "γ/2π_MHz/T": -8.465, "natural_abundance_percent": 4.6832, "tests_on_radicals": {"with s-like spin": {"all_electron_a_in_HSE06_MHz": -416, "VASP's_error_percent": {"HSE06": 1, "r²SCAN": -5, "PBEsol": 2}}, "with pure p spin": {"all_electron_a_in_HSE06_MHz": -145, "VASP's_error_percent": {"HSE06": 3, "r²SCAN": -15, "PBEsol": 8}}, "VASP's_error_in_b_in_HSE06_percent": -1}}, "¹⁴N": {"I": "1", "γ/2π_MHz/T": 3.078, "Q_barn": 0.02044, "natural_abundance_percent": 99.632, "tests_on_radicals": {"with s-like spin": {"all_electron_a_in_HSE06_MHz": 127, "VASP's_error_percent": {"HSE06": 2, "r²SCAN": 13, "PBEsol": 5}}, "with pure p spin": {"all_electron_a_in_HSE06_MHz": 26.2, "VASP's_error_percent": {"HSE06": 6, "r²SCAN": 67, "PBEsol": 22}}, "VASP's_error_in_b_in_HSE06_percent": 3}}, "²⁷Al": {"I": "5/2", "γ/2π_MHz/T": 11.103, "Q_barn": 0.1466, "natural_abundance_percent": 100.0, "tests_on_radicals": {"with s-like spin": {"all_electron_a_in_HSE06_MHz": 640, "VASP's_error_percent": {"HSE06": -1, "r²SCAN": -5, "PBEsol": 0}}, "with pure p spin": {"all_electron_a_in_HSE06_MHz": -118, "VASP's_error_percent": {"HSE06": 4, "r²SCAN": 11, "PBEsol": -4}}, "VASP's_error_in_b_in_HSE06_percent": 0}}}, "about_the_shells": "No symmetry was imposed on the runs. The approximate point group has those of the crystal's operations that keep the nearby atoms within 0.07 Å (0.2 Å in a flexible network, if its bonds match), and the main spins and their couplings within 15%, in HSE06 or on a mesh if one was run. Spins and tensors are averaged over it, since the supercell and its k-point often have less symmetry than the defect. Where they split like nuclei by more than that, the group found is too low. A shell is the nuclei of one element that lie about as far from the defect's middle and whose principal values match within about 5% of the largest, by symmetry or by chance. Its values are their mean, and its place, neighbours and axis are those of one of them. Only the defect's own atoms, those with the most spin and the most strongly coupled are given, and none that lies nearly as close to the defect's image in the next cell. The values are for one frozen structure, whose spin can be gathered on fewer atoms than ESR finds. A real centre that hops or tunnels between like distortions shows their average, and one on another of the host's sites may differ.", "approximate_point_group": "C1", "shells": [{"nucleus": "⁶⁷Zn", "count": 1, "role": "the defect's own", "place_Å": "-0.78 -1.36 -0.07", "from_the_nearest_atom_with_the_most_spin_Å": 2.22, "neighbours": "4 N at 1.95 to 2.22 Å", "spin_on_each_atom": {"HSE06": 0.047, "DD-PBE0": 0.048, "r²SCAN": 0.055, "PBEsol": 0.059, "PBEsol on the mesh": 0.062}, "spin_in_its_sphere_in_HSE06": {"s": -0.012, "p": 0.017, "d": 0.043}, "isotropic_a_MHz": {"HSE06": -53.1, "DD-PBE0": -52.8, "r²SCAN": -44.7, "PBEsol": -16.3, "PBEsol on the mesh": -17.5}, "axial_b_MHz": {"HSE06": 8.72, "DD-PBE0": 8.8, "r²SCAN": 8.97, "PBEsol": 8.05, "PBEsol on the mesh": 8.46}, "principal_values_in_HSE06_MHz": [-63.4, -60.3, -35.7], "axis_of_b_in_HSE06": "0.01 0.07 1.00", "quadrupole_coupling_eQVzz/h_MHz": {"HSE06": 41.9, "DD-PBE0": 42.0, "r²SCAN": 40.6, "PBEsol": 36.4, "PBEsol on the mesh": 37.4}, "η_in_HSE06": 0.24}, {"nucleus": "²⁹Si", "count": 1, "role": "the defect's own", "place_Å": "0.78 1.36 0.07", "from_the_nearest_atom_with_the_most_spin_Å": 3.76, "neighbours": "4 N at 1.74 to 1.79 Å", "spin_on_each_atom": {"HSE06": 0.0, "DD-PBE0": 0.0, "r²SCAN": 0.0, "PBEsol": 0.0, "PBEsol on the mesh": 0.0}, "isotropic_a_MHz": {"HSE06": 1.43, "DD-PBE0": 1.42, "r²SCAN": 1.62, "PBEsol": 1.06, "PBEsol on the mesh": 1.28}, "axial_b_MHz": {"HSE06": -0.23, "DD-PBE0": -0.23, "r²SCAN": -0.21, "PBEsol": -0.17, "PBEsol on the mesh": -0.18}, "principal_values_in_HSE06_MHz": [1.7, 1.61, 0.98], "axis_of_b_in_HSE06": "0.46 0.78 -0.42"}, {"nucleus": "¹⁴N", "count": 1, "role": "the one with the most spin in HSE06", "place_Å": "-0.78 -1.36 2.15", "neighbours": "3 Al at 1.90 to 1.91 Å and 1 Zn at 2.22 Å", "spin_on_each_atom": {"HSE06": 0.617, "DD-PBE0": 0.614, "r²SCAN": 0.533, "PBEsol": 0.41, "PBEsol on the mesh": 0.433}, "spin_in_its_sphere_in_HSE06": {"s": 0.014, "p": 0.408}, "isotropic_a_MHz": {"HSE06": 17.8, "DD-PBE0": 17.1, "r²SCAN": 32.6, "PBEsol": 11.0, "PBEsol on the mesh": 11.7}, "core's_part_of_a_in_HSE06_MHz": -29.5, "axial_b_MHz": {"HSE06": 29.5, "DD-PBE0": 29.4, "r²SCAN": 26.2, "PBEsol": 19.4, "PBEsol on the mesh": 20.5}, "principal_values_in_HSE06_MHz": [76.8, -11.8, -11.7], "axis_of_b_in_HSE06": "0.01 0.04 1.00", "quadrupole_coupling_eQVzz/h_MHz": {"HSE06": 5.37, "DD-PBE0": 5.36, "r²SCAN": 4.73, "PBEsol": 3.74, "PBEsol on the mesh": 3.92}, "η_in_HSE06": 0.02}, {"nucleus": "²⁷Al", "count": 1, "place_Å": "-0.79 0.49 2.55", "from_the_nearest_atom_with_the_most_spin_Å": 1.9, "neighbours": "4 N at 1.86 to 1.92 Å", "spin_on_each_atom": {"HSE06": -0.002, "DD-PBE0": -0.002, "r²SCAN": -0.002, "PBEsol": 0.001, "PBEsol on the mesh": 0.001}, "spin_in_its_sphere_in_HSE06": {"s": -0.003, "p": -0.004, "d": 0.004}, "isotropic_a_MHz": {"HSE06": -25.7, "DD-PBE0": -25.5, "r²SCAN": -23.0, "PBEsol": -16.3, "PBEsol on the mesh": -17.1}, "axial_b_MHz": {"HSE06": 1.23, "DD-PBE0": 1.23, "r²SCAN": 0.9, "PBEsol": 0.77, "PBEsol on the mesh": 0.87}, "principal_values_in_HSE06_MHz": [-27.3, -26.6, -23.3], "axis_of_b_in_HSE06": "0.04 0.99 0.14", "quadrupole_coupling_eQVzz/h_MHz": {"HSE06": -4.37, "DD-PBE0": -4.37, "r²SCAN": -4.15, "PBEsol": -4.1, "PBEsol on the mesh": -4.13}, "η_in_HSE06": 0.66}, {"nucleus": "²⁷Al", "count": 1, "place_Å": "0.83 -2.29 2.56", "from_the_nearest_atom_with_the_most_spin_Å": 1.9, "neighbours": "4 N at 1.87 to 1.90 Å", "spin_on_each_atom": {"HSE06": -0.003, "DD-PBE0": -0.003, "r²SCAN": -0.003, "PBEsol": 0.0, "PBEsol on the mesh": 0.0}, "spin_in_its_sphere_in_HSE06": {"s": -0.003, "p": -0.004, "d": 0.003}, "isotropic_a_MHz": {"HSE06": -23.6, "DD-PBE0": -23.4, "r²SCAN": -21.2, "PBEsol": -15.3, "PBEsol on the mesh": -16.2}, "axial_b_MHz": {"HSE06": 0.99, "DD-PBE0": 0.99, "r²SCAN": 0.69, "PBEsol": 0.59, "PBEsol on the mesh": 0.63}, "principal_values_in_HSE06_MHz": [-24.9, -24.3, -21.7], "axis_of_b_in_HSE06": "0.86 -0.48 0.17", "quadrupole_coupling_eQVzz/h_MHz": {"HSE06": 4.83, "DD-PBE0": 4.83, "r²SCAN": 4.37, "PBEsol": 4.11, "PBEsol on the mesh": 4.15}, "η_in_HSE06": 0.52}, {"nucleus": "²⁷Al", "count": 1, "place_Å": "-2.39 -2.29 2.57", "from_the_nearest_atom_with_the_most_spin_Å": 1.91, "neighbours": "4 N at 1.87 to 1.91 Å", "spin_on_each_atom": {"HSE06": -0.003, "DD-PBE0": -0.003, "r²SCAN": -0.004, "PBEsol": 0.0, "PBEsol on the mesh": 0.0}, "spin_in_its_sphere_in_HSE06": {"s": -0.003, "p": -0.004, "d": 0.003}, "isotropic_a_MHz": {"HSE06": -23.0, "DD-PBE0": -22.8, "r²SCAN": -20.8, "PBEsol": -15.1, "PBEsol on the mesh": -15.9}, "axial_b_MHz": {"HSE06": 0.88, "DD-PBE0": 0.88, "r²SCAN": 0.59, "PBEsol": 0.5, "PBEsol on the mesh": 0.55}, "principal_values_in_HSE06_MHz": [-24.2, -23.6, -21.3], "axis_of_b_in_HSE06": "0.86 0.48 -0.17", "quadrupole_coupling_eQVzz/h_MHz": {"HSE06": 5.13, "DD-PBE0": 5.12, "r²SCAN": 4.67, "PBEsol": 4.41, "PBEsol on the mesh": 4.46}, "η_in_HSE06": 0.51}, {"nucleus": "¹⁴N", "count": 1, "place_Å": "-2.42 -2.30 -0.53", "from_the_nearest_atom_with_the_most_spin_Å": 3.28, "neighbours": "3 Al at 1.85 to 1.89 Å and 1 Zn at 1.95 Å", "spin_on_each_atom": {"HSE06": 0.07, "DD-PBE0": 0.07, "r²SCAN": 0.078, "PBEsol": 0.078, "PBEsol on the mesh": 0.079}, "spin_in_its_sphere_in_HSE06": {"s": 0.002, "p": 0.05}, "isotropic_a_MHz": {"HSE06": 2.94, "DD-PBE0": 2.83, "r²SCAN": 4.59, "PBEsol": 1.99, "PBEsol on the mesh": 1.94}, "core's_part_of_a_in_HSE06_MHz": -3.66, "axial_b_MHz": {"HSE06": 3.76, "DD-PBE0": 3.77, "r²SCAN": 4.13, "PBEsol": 3.93, "PBEsol on the mesh": 3.93}, "principal_values_in_HSE06_MHz": [10.5, -0.84, -0.78], "axis_of_b_in_HSE06": "0.52 0.34 0.78", "quadrupole_coupling_eQVzz/h_MHz": {"HSE06": 1.15, "DD-PBE0": 1.16, "r²SCAN": 1.2, "PBEsol": 1.14, "PBEsol on the mesh": 1.18}, "η_in_HSE06": 0.39}, {"nucleus": "¹⁴N", "count": 1, "place_Å": "0.87 -2.31 -0.53", "from_the_nearest_atom_with_the_most_spin_Å": 3.28, "neighbours": "3 Al at 1.84 to 1.89 Å and 1 Zn at 1.95 Å", "spin_on_each_atom": {"HSE06": 0.059, "DD-PBE0": 0.059, "r²SCAN": 0.065, "PBEsol": 0.065, "PBEsol on the mesh": 0.069}, "spin_in_its_sphere_in_HSE06": {"s": 0.002, "p": 0.042}, "isotropic_a_MHz": {"HSE06": 2.2, "DD-PBE0": 2.11, "r²SCAN": 3.54, "PBEsol": 1.46, "PBEsol on the mesh": 1.41}, "core's_part_of_a_in_HSE06_MHz": -3.09, "axial_b_MHz": {"HSE06": 3.19, "DD-PBE0": 3.2, "r²SCAN": 3.48, "PBEsol": 3.31, "PBEsol on the mesh": 3.46}, "principal_values_in_HSE06_MHz": [8.59, -1.02, -0.96], "axis_of_b_in_HSE06": "-0.48 0.34 0.81", "quadrupole_coupling_eQVzz/h_MHz": {"HSE06": 0.95, "DD-PBE0": 0.96, "r²SCAN": 0.99, "PBEsol": 0.94, "PBEsol on the mesh": 1.01}, "η_in_HSE06": 0.42}], "agreement_between_methods": {"about": "Each is against HSE06. The overlap is 1 − Σ|s − s′|/Σ(|s| + |s′|) over all atoms, and is 1 where their spins are the same. The counts and the mean are over the shells above that have a principal value of 5 MHz or more in HSE06, and the mean is of the changes' sizes, in the principal value whose axis lies nearest to that of HSE06's largest. DD-PBE0 has nearly HSE06's share of exact exchange in this host, so their agreement is little test.", "DD-PBE0": {"overlap_of_the_atoms'_spins": 1.0, "shells_with_the_same_sign_of_a": "7 of 7", "same_strongest_shell": true, "mean_change_in_the_largest_principal_value_percent": 1}, "r²SCAN": {"overlap_of_the_atoms'_spins": 0.92, "shells_with_the_same_sign_of_a": "7 of 7", "same_strongest_shell": true, "mean_change_in_the_largest_principal_value_percent": 15}, "PBEsol": {"overlap_of_the_atoms'_spins": 0.8, "shells_with_the_same_sign_of_a": "7 of 7", "same_strongest_shell": true, "mean_change_in_the_largest_principal_value_percent": 31}}, "host_crystal": {"space_group": "P6_3mc", "primitive_cell_Å": ["3.1071 0.0000 0.0000", "-1.5536 2.6908 0.0000", "0.0000 0.0000 4.9789"], "supercell_matrix": [[-4, 0, 0], [1, -2, 2], [2, 5, 0]], "nearest_image_Å": 12.4}, "run_times": ["a rough start in PBEsol or PBEsol+U, an HSE06 relaxation, and the couplings in HSE06 and then in the three other methods, and in PBEsol on a mesh, in VASP (160 atoms): 2,853 s on 16 vCPUs (AMD EPYC)."]}